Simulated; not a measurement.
{"formula": "AlGeP", "space_group": "P3m1", "property": "band gap", "method": {"name": "HSE06, without phonons or spin–orbit coupling, but for the values that name the coupling", "program": "dft", "known_error": "In our tests on 150 semiconductors to which it gave 1 to 4 eV, HSE06 missed the measured gap by 0.3 eV on average, and was up to about 1 eV too narrow in ionic ones."}, "notes": ["In our tests on 16 gaps under 4 eV, HSE06 with the coupling was 0.2 eV narrower than measured on average, and it can be 1 eV narrower in an ionic crystal."], "structure": {"cell": {"a": 3.92, "c": 9.641}, "sites": [["Al", "1a", 0, 0, 0], ["Al", "1b", "1/3", "2/3", 0.3268], ["Ge", "1a", 0, 0, 0.7411], ["Ge", "1c", "2/3", "1/3", 0.6521], ["P", "1b", "1/3", "2/3", 0.0816], ["P", "1c", "2/3", "1/3", 0.4067]], "relaxed_in": "r²SCAN", "starting_structure": "a calculated one from the Alexandria database"}, "values": {"band_gap_eV": 1.29, "gap_type": "indirect", "valence_top_at": "Γ", "conduction_bottom_at": "M", "least_direct_gap_eV": 1.77, "least_direct_gap_at": "Γ", "band_gap_with_spin_orbit_eV": 1.21}, "ground_state": {"method": "r²SCAN", "program": "dft", "energy_above_hull_meV_per_atom": 63, "band_gap_eV": 1.0, "magnetic_order": "none"}, "notes_on_the_results": {"notes": ["The gap with spin–orbit coupling is HSE06's, less the 0.08 eV that the coupling takes from the gap in r²SCAN on this structure."]}, "run_times": {"this_property": ["HSE06 single point with band energies (6 atoms, 144 k-points, bands at 2 k-points): 14 s on 16 vCPUs (AMD EPYC).", "r²SCAN+SOC single point with band energies (6 atoms, 72 k-points, with a search for the band edges over many further k-points): 10 s on 16 vCPUs (AMD EPYC).", "Together these used 6.4 vCPU-minutes.", "Of these, the runs added for a study of the band edges with spin–orbit coupling (methods run: r²SCAN+SOC) used 2.7 vCPU-minutes.", "A calculation may also rest on runs that weren't added for it."]}}